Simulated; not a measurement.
{"material": "amorphous Si₇₄La₂₆ oxynitride with 17% N", "family": "silicate, aluminate and oxynitride glasses", "design": {"Al": 0, "Mg": 0, "Sr": 0, "La": 26, "Y": 0, "Sc": 0, "Ta": 0, "Ti": 0, "nitrogen": 17}, "nominal_atomic_percent": {"Si": 27.17, "La": 9.55, "O": 52.52, "N": 10.76}, "method": "A learned potential (a NEP fitted to r²SCAN) cooled 16 melts of about 400 atoms from 3991 K at 7 K/ps in LAMMPS. Anions were kept from pairing in the melts, and any percentage of N in the name is of the anions. The densities and neighbours are the potential's, at 300 K, over the 16 that stayed amorphous. The mean coordination counts the anions around a cation, which lie within 3.2 Å of La and 2.1 Å of Si, or 0.1 Å more for nitrogen. The neighbours are counted in the same way. The rest are means over small cells, which the potential quenched faster. r²SCAN in the DFT code relaxed the atoms without spin, in a cell whose volume the potential had set, and HSE06 was run on the result. A gap lies between a cell's highest filled and lowest empty levels at Γ, so tail and defect states count. The formation energy is from the elements' crystals and O₂ and N₂ molecules, with no correction. The quench is many orders of magnitude faster than any real melt's, and the glass has no hydrogen or pores, so a deposited film may be denser or lighter. This composition may crystallise, unmix or lose nitrogen when it is really melted.", "check_against_measurements": {"summary": "This method's density was compared with 56 measurements on bulk silicate, aluminate and oxynitride glasses, of which 23 were new after the potential's last refit. It was 4% low on average and 11% low at worst, in the only glass with Ta, and a change between two glasses was off by 3.7% (root mean square). Only one glass had Ti, and every one with nitrogen also had Mg, Sr, Sc, Y or La. The number density is the same quantity over the known mean mass, so it has the same errors. No deposited film was compared, and nor was any gap, formation energy or coordination number.", "properties": {"density": {"bar": "met", "least_change_taken_as_resolved": "8%"}, "number density": {"bar": "met", "least_change_taken_as_resolved": "8%"}}}, "density_g_per_cm3": {"mean": 3.582, "standard_error": 0.016}, "atoms_per_nm3": {"mean": 70.043, "standard_error": 0.247}, "mean_coordination": {"mean": 4.769, "standard_error": 0.013}, "formation_energy_ev_per_atom": {"mean": -2.777, "standard_error": 0.017}, "r2scan_gap_ev": {"mean": 3.579, "standard_error": 0.064}, "hse06_gap_ev": {"mean": 4.785, "standard_error": 0.096}, "each_glass_density_g_per_cm3": [3.554, 3.605, 3.52, 3.572, 3.523, 3.538, 3.658, 3.588, 3.596, 3.579, 3.516, 3.684, 3.45, 3.635, 3.686, 3.599], "neighbours": {"La": {"O": {"number": 5.982, "distance_angstrom": 2.58}, "N": {"number": 0.969, "distance_angstrom": 2.698}}, "Si": {"O": {"number": 3.032, "distance_angstrom": 1.641}, "N": {"number": 0.972, "distance_angstrom": 1.718}}}, "small_cells": {"asked": 6, "relaxed": 6, "with_hse06": 6, "whose_relaxation_ended_early": 0, "with_crystalline_order": 0}, "run_times": ["a learned potential's quench at 7 K/ps in LAMMPS, 4 melts to a run, 4 runs (398 to 400 atoms): 3,943 to 4,114 s each on 4 vCPUs (AMD EPYC).", "a learned potential's quench of 6 small cells in LAMMPS (79 atoms): 288 s on 4 vCPUs (AMD EPYC).", "r²SCAN relaxation, 6 runs (79 atoms): 41 to 116 s each on 16 vCPUs (AMD EPYC).", "r²SCAN single point, 6 runs (79 atoms): 7 to 13 s each on 16 vCPUs (AMD EPYC, Intel Xeon).", "HSE06 single point, 6 runs (79 atoms): 14 to 27 s each on 16 vCPUs (AMD EPYC, Intel Xeon)."]}